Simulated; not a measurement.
{"formula": "Zn(HSeO3)2·2H2O", "space_group": "P2_1/c", "property": "electric field gradients and quadrupole couplings", "method": {"name": "r²SCAN+rVV10", "program": "dft", "known_error": "In our tests on 74 crystals, 83 quadrupole couplings of various elements lay typically 10% from the measured ones, and within 25% four times in five, though small ones can be far off."}, "notes": ["The gradients are for atoms at rest. Vzz is the tensor's principal value of largest size. A coupling is the size of eQVzz/h, for the isotope's tabulated quadrupole moment Q (Stone, IAEA, INDC(NDS)-0833, 2021). A site's number counts its element's sites in the structure's order.", "Our tests had no ²H. Where water or a CH₃, NH₃ or NH₄ group turns, a measured coupling is an average, and can be far smaller.", "The remaining notes are on the crystal's structure and ground state.", "The gap in r²SCAN+rVV10 is typically 20 to 30% too narrow, by our tests."], "caution": "Some of these results are doubtful; see the notes after them.", "structure": {"cell": {"a": 7.065, "b": 6.8, "c": 8.376, "beta": 120.75}, "sites": [["Zn", "2a", 0, 0, 0], ["H", "4e", 0.1121, 0.2152, 0.3725], ["H", "4e", 0.2028, 0.1602, 0.5825], ["H", "4e", 0.495, 0.5279, 0.2634], ["Se", "4e", 0.3344, 0.7354, 0.3899], ["O", "4e", 0.0811, 0.679, 0.3454], ["O", "4e", 0.1963, 0.2332, 0.0016], ["O", "4e", 0.2891, 0.5682, 0.7534], ["O", "4e", 0.3455, 0.5441, 0.2455]], "relaxed_in": "r²SCAN+rVV10", "starting_structure": "a measured one from the Crystallography Open Database"}, "values": {"sites": {"Zn": {"Vzz_1e21_V_per_m2": 1.88, "asymmetry": 0.62, "Vzz_axis": "at 81° to its shortest bond (to O)", "isotope": "67Zn", "quadrupole_coupling_size_MHz": 5.54, "highest_NQR_line_MHz": 1.56}, "H1": {"Vzz_1e21_V_per_m2": 2.89, "asymmetry": 0.11, "isotope": "2H", "quadrupole_coupling_size_MHz": 0.2, "highest_NQR_line_MHz": 0.155}, "H2": {"Vzz_1e21_V_per_m2": 3.63, "asymmetry": 0.09, "isotope": "2H", "quadrupole_coupling_size_MHz": 0.251, "highest_NQR_line_MHz": 0.194}, "H3": {"Vzz_1e21_V_per_m2": 3.04, "asymmetry": 0.11, "isotope": "2H", "quadrupole_coupling_size_MHz": 0.21, "highest_NQR_line_MHz": 0.163}, "Se": {"Vzz_1e21_V_per_m2": -37.0, "asymmetry": 0.35}, "O1": {"Vzz_1e21_V_per_m2": 14.2, "asymmetry": 0.2, "isotope": "17O", "quadrupole_coupling_size_MHz": 8.8, "highest_NQR_line_MHz": 2.62}, "O2": {"Vzz_1e21_V_per_m2": -11.3, "asymmetry": 0.89, "isotope": "17O", "quadrupole_coupling_size_MHz": 7.01, "highest_NQR_line_MHz": 1.89}, "O3": {"Vzz_1e21_V_per_m2": 13.8, "asymmetry": 0.13, "isotope": "17O", "quadrupole_coupling_size_MHz": 8.53, "highest_NQR_line_MHz": 2.55}, "O4": {"Vzz_1e21_V_per_m2": -13.2, "asymmetry": 0.86, "isotope": "17O", "quadrupole_coupling_size_MHz": 8.18, "highest_NQR_line_MHz": 2.22}}}, "ground_state": {"method": "r²SCAN+rVV10", "program": "dft", "energy_above_hull_meV_per_atom": 0, "magnetic_order": "none"}, "notes_on_the_results": {"notes": ["Where the asymmetry is near 1, Vzz's sign and axis say little.", "The remaining notes are on the crystal's structure and ground state.", "Its volume ends 5% smaller than in the measured structure from which it began. The calculation leaves out thermal and zero-point expansion."]}, "run_times": {"this_property": ["r²SCAN+rVV10 single point with electric field gradients (34 atoms, 120 k-points): 19 s on 16 vCPUs (AMD EPYC)."]}}